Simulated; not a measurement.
{"formula": "BaAg2Se2", "space_group": "I4/mmm", "property": "electric field gradients and quadrupole couplings", "method": {"name": "r²SCAN+rVV10", "program": "dft", "known_error": "In our tests on 74 crystals, 83 quadrupole couplings of various elements lay typically 10% from the measured ones, and within 25% four times in five, though small ones can be far off."}, "notes": ["The gradients are for atoms at rest. Vzz is the tensor's principal value of largest size. A coupling is the size of eQVzz/h, for the isotope's tabulated quadrupole moment Q (Stone, IAEA, INDC(NDS)-0833, 2021).", "The remaining notes are on the crystal's structure and ground state.", "r²SCAN+rVV10 puts Cu's and Ag's filled d levels too high, so such a compound's gap is typically 0.6 to 1.1 eV too narrow, and can close."], "caution": "The crystal's structure or ground state is in some doubt; see the notes after the results.", "values": {"sites": {"Ag": {"Vzz_1e21_V_per_m2": -1.14, "asymmetry": 0.0}, "Ba": {"Vzz_1e21_V_per_m2": 0.83, "asymmetry": 0.0, "Vzz_axis": "along c", "isotope": "137Ba", "quadrupole_coupling_size_MHz": 4.72, "highest_NQR_line_MHz": 2.36}, "Se": {"Vzz_1e21_V_per_m2": 8.72, "asymmetry": 0.0}}}, "structure": {"cell": {"a": 4.162, "c": 14.152}, "sites": [["Ag", "4d", 0, 0.5, 0.25], ["Ba", "2a", 0, 0, 0], ["Se", "4e", 0, 0, 0.3783]], "relaxed_in": "r²SCAN+rVV10", "starting_structure": "a calculated one from the Alexandria database"}, "ground_state": {"method": "r²SCAN+rVV10", "program": "dft", "energy_above_hull_meV_per_atom": 9, "magnetic_order": "none"}, "notes_on_the_results": {"notes": ["The remaining notes are on the crystal's structure and ground state.", "The crystal lies 9 meV per atom above another structure of this formula, one built by analogy with a form of BaAg₂Te₂, in space group Pnma."]}, "run_times": {"this_property": ["r²SCAN+rVV10 single point with electric field gradients (5 atoms, 400 k-points): 11 s on 4 vCPUs (AMD EPYC)."]}}